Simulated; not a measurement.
{"formula": "Na4Sc3TcO8", "space_group": "R-3m", "property": "band gap", "method": {"name": "HSE06, without phonons or spin–orbit coupling", "program": "dft", "known_error": "In our one test on a magnet of a 4d or 5d metal HSE06's gap was about 2 eV wider than the measured one, and in 44 magnetic insulators of 3d metals it missed by 0.7 eV on average."}, "notes": ["The remaining notes are on the crystal's structure and ground state.", "r²SCAN can choose the wrong magnetic order, or give one to a crystal that really has none."], "caution": "Some of these results are doubtful; see the notes after them.", "values": {"band_gap_eV": 1.83, "gap_type": null, "least_direct_gap_eV": null}, "structure": {"cell": {"a": 6.253, "c": 16.226}, "sites": [["Na", "3a", 0, 0, 0], ["Na", "9e", 0.5, 0, 0], ["Sc", "9d", 0.5, 0, 0.5], ["Tc", "3b", 0, 0, 0.5], ["O", "6c", 0, 0, 0.2344], ["O", "18h", 0.1667, 0.8333, 0.5699]], "relaxed_in": "r²SCAN", "starting_structure": "a calculated one from the Alexandria database"}, "ground_state": {"method": "r²SCAN", "program": "dft", "energy_above_hull_meV_per_atom": 56, "band_gap_eV": 0.41, "magnetic_order": "antiferromagnetic"}, "notes_on_the_results": {"notes": ["Whether the gap is direct is left open, since the calculated cell, of 32 atoms, is nearly 8 copies of a smaller one, whose bands it folds together.", "HSE06 can hold up moments and open a false gap in a compound of a 4d or 5d metal that is really a metal, as many ruthenates and molybdates are.", "The remaining notes are on the crystal's structure and ground state.", "A distortion to a lower symmetry shifts atoms by up to 0.03 Å, which is averaged out in the structure that is given."]}, "run_times": {"this_property": ["HSE06 single point with band energies (32 atoms, 24 k-points, bands at 4 k-points, spin-polarised): 6.2 min on 16 vCPUs (Intel Xeon)."]}}